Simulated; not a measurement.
{"molecule": "RuO3", "what": "The cross section and rate for the ionisation of ruthenium trioxide by electrons, with its polarisability, in the gas", "formula": "O3Ru", "about": "Each species is calculated as one molecule in vacuum, in its lowest form found. Molecules are chosen to fill series, and some have never been made.", "series": ["The ions of MO3, in the gas", "The ions of RuOₙ, in the gas", "The ions of RuO3Fₙ, in the gas"], "method": {"structure": "The lowest form found of the neutral, a singlet, from starts that the learned potential OrbMol-v2 proposed. It was relaxed in ωB97X-D3(BJ), in PySCF.", "cross_section": "The binary-encounter-Bethe (BEB) model of Kim and Rudd (Phys. Rev. A 50, 3954), a formula with no fitted constant, on the binding and kinetic energies of Hartree–Fock orbitals from PySCF 2.15.1. Those are in def2-TZVP. The level with the largest share (95%) of the orbital that ωB97X-D3(BJ)'s ion lacks is moved to ωB97M-V's vertical ionisation energy, as is any that lies above that, and the others keep Hartree–Fock's energies, which are often too deep. The rates depend strongly on those levels, so they're rougher than the peak. It's the total over all the ions that a collision gives, but leaves out excitation followed by autoionisation. Orbitals of like energies are listed together. Atoms beyond Ne have that basis uncontracted, and SBKJC core potentials, after Huo and Kim (Chem. Phys. Lett. 319, 576). Ionisation from those cores is left out.", "on_G₀W₀'s_levels": "The same sum, on ωB97X-D3(BJ)'s orbitals in that basis, with their binding energies from PySCF's G₀W₀ (density-fitted, by analytic continuation), and with no level moved. Each estimates a band of the photoelectron spectrum, without spin–orbit coupling, though beyond about 20 eV a real band often breaks up into satellites. Levels that DFT puts deeper than 40 eV only keep DFT's energies, and are marked so. A level's make-up is Löwdin's, in the free atoms' orbitals.", "dipole_and_polarisability": "ωB97M-V without its VV10 term, in PySCF, with all electrons in x2c-TZVPPall and diffuse functions. The polarisability is the electronic part alone, from the dipole in small static fields."}, "checks_against_measurements": ["On 1 measured peak cross section of a transition metal's compound, BEB on Hartree–Fock's levels is off by 0.30 Å² (2.0%), but that is too few to judge. BEB on G₀W₀'s levels is off by 9.7%.", "The rates, and the cross sections away from the peak, aren't checked.", "On 23 measured first photoelectron bands of transition metals' compounds (mostly closed shells), G₀W₀ is off by a mean of 0.25 eV (2.6%) and at most 0.7 eV, which passes the limit of 5% that was set beforehand. Their deeper levels aren't checked.", "On 16 measured polarisabilities (of hydrides, halides, three metallocenes and OsO4), ωB97M-V is off by a mean of 0.31 Å³ (3.6%), which passes the limit of 6% that was set beforehand, as do its trends. Its mean signed error is -2.2%, and its largest is 0.93 Å³. Its differences between related molecules are 11% off, and 23 of the 23 that are clearly not zero have the right sign."], "doubts": ["Some of these results are doubtful; see the notes after them."], "vertical_ionisation_energy_eV": {"ωB97M-V": 11.23, "PBE0-D3(BJ)": 11.04, "r²SCAN-D4": 10.76, "B2GP-PLYP-D3(BJ)": 11.15, "CCSD(T)": 10.91}, "Hartree–Fock_orbitals_[binding_eV,kinetic_eV,electrons]": [[12.7, 63.8, 2, "moved to the ionisation energy"], [13.3, 54.2, 2], [15.2, 66.0, 6], [17.1, 57.4, 4], [19.1, 72.1, 2], [20.0, 64.2, 4], [35.9, 84.5, 4], [36.6, 81.1, 2], [67.0, 60.4, 6], [94.6, 37.8, 2], [562.6, 794.7, 6]], "BEB_cross_section_Å²": {"12 eV": 0.048, "15 eV": 0.326, "20 eV": 1.45, "30 eV": 3.79, "50 eV": 6.14, "70 eV": 7.02, "100 eV": 7.37, "200 eV": 6.55, "500 eV": 4.22, "1000 eV": 2.66}, "its_peak": {"eV": 103, "Å²": 7.37}, "BEB_rate_coefficient_for_Maxwellian_electrons_m³_per_s": {"kT = 2 eV": {"value": 5.4e-17, "with_the_methods'_highest_and_lowest_ionisation_energies": [5.4e-17, 6.6e-17]}, "kT = 3 eV": {"value": 6.1e-16, "with_the_methods'_highest_and_lowest_ionisation_energies": [6.1e-16, 6.8e-16]}, "kT = 5 eV": {"value": 5.4e-15, "with_the_methods'_highest_and_lowest_ionisation_energies": [5.4e-15, 5.7e-15]}, "kT = 10 eV": {"value": 3.6e-14, "with_the_methods'_highest_and_lowest_ionisation_energies": [3.6e-14, 3.7e-14]}}, "on_G₀W₀'s_levels": {"G₀W₀_levels_[binding_eV,kinetic_eV,electrons,make-up]": [[10.7, 61.1, 2, "46% Ru 4d, 41% O 2p"], [12.9, 67.1, 2, "99% O 2p"], [13.1, 59.3, 2, "97% O 2p"], [13.2, 67.7, 4, "97% O 2p"], [15.8, 60.5, 4, "51% Ru 4d, 48% O 2p"], [15.8, 71.8, 2, "49% O 2p, 39% Ru 4d"], [17.3, 65.3, 4, "51% O 2p, 39% Ru 4d"], [30.1, 84.7, 6, "84% O 2s"], [57.9, 61.4, 2, "99% Ru 4p", "DFT's"], [59.2, 59.9, 4, "95% Ru 4p", "DFT's"], [82.3, 37.7, 2, "96% Ru 4s", "DFT's"], [525.6, 793.9, 6, "100% O 1s", "DFT's"]], "BEB_cross_section_Å²": {"12 eV": 0.0983, "15 eV": 0.664, "20 eV": 2.33, "30 eV": 5.0, "50 eV": 7.63, "70 eV": 8.55, "100 eV": 8.84, "200 eV": 7.71, "500 eV": 4.9, "1000 eV": 3.07}, "its_peak": {"eV": 97, "Å²": 8.84}, "BEB_rate_coefficient_for_Maxwellian_electrons_m³_per_s": {"kT = 2 eV": 9.7e-17, "kT = 3 eV": 1e-15, "kT = 5 eV": 8.1e-15, "kT = 10 eV": 4.9e-14}, "agreement": "Its first level, at 10.68 eV, is 5% below ωB97M-V's vertical ionisation energy without its spin–orbit shift. Its peak is 20% above that on Hartree–Fock's levels, and its rate at kT = 3 eV is 65% above theirs."}, "in_ωB97M-V": {"dipole_moment_D": 0.0, "mean_polarisability_Å³": 6.5}, "atoms_in_ωB97X-D3(BJ)_Å": "Ru 0.000 0.000 0.000; O 0.374 -1.610 0.095; O -1.504 0.472 -0.506; O 1.128 1.138 0.414", "notes_on_the_results": {"doubts": ["In the reference determinant of B2GP-PLYP-D3(BJ), RuO3⁺ at the neutral's structure is a mixture of spins (⟨S²⟩ is 0.99, against 0.75 for a pure doublet), which makes B2GP-PLYP-D3(BJ) less sure."]}, "run_times": ["ωB97X-D3(BJ) relaxations of a neutral species, with its vibrations, and its single points in four functionals and with spin–orbit coupling, and its ions at that structure, its Hartree–Fock orbitals and its dipole in small fields, in PySCF (4 atoms): 700 s on 4 vCPUs (AMD EPYC).", "ωB97X-D3(BJ) single points of a neutral and its cation, with the neutral's Hartree–Fock orbitals and G0W0 levels, in PySCF (4 atoms): 26 s on 4 vCPUs (Intel Xeon)."]}